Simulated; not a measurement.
{"property": "capture of carriers at a defect's level", "host": "β-Ga₂O₃", "formula": "Ga2O3", "space_group": "C2/m", "defect": "Fe on a site of Ga next to Ge on a site of Ga", "symbol": "Fe_Ga–Ge_Ga", "level": "(+1/0)", "lies_on": "site 1 of Ga's 2 kinds (4 O at a mean 1.84 Å in the crystal) and site 2 of Ga's 2 kinds (6 O at a mean 2.00 Å in the crystal)", "series": ["Capture at the levels of Fe_Ga–Ge_Ga in β-Ga₂O₃", "Capture at the (+1/0) level of Fe_Ga in β-Ga₂O₃, alone and with a neighbouring defect", "Capture at the (+1/0) level of Ge_Ga in β-Ga₂O₃, alone and with a neighbouring defect"], "method": "Every value is calculated by DFT, and not measured, in our plane-wave PAW DFT code. Each is under its method's name: the screened hybrid HSE06; DD-r²SCAN, which is r²SCAN with a share of 1/ε∞ = 0.265 of unscreened exact exchange; the middle-range hybrid HISS; or plain r²SCAN, whose gap is too narrow. The cell has 170 sites, on r²SCAN's lattice, with one mean-value k-point and smooth cutoffs centred on 510 eV (HSE06 and HISS) and 540 eV (DD-r²SCAN and r²SCAN). Each charge's start came from a search of many sites, shapes and spins in r²SCAN and HSE06, on an earlier build. HSE06 relaxed those starts. To find two states that a downhill path joins, one charge's structure is then given the other charge and relaxed. Each method relaxed both states at those spins, and followed each along the line through the minima, with closed shells kept unpolarised. Lower electronic states were searched for at both minima's structures, and not at the other points. The points take a looser SCF tolerance than the default, which moved a test's energy by under 0.2 meV. Where the carrier leaves its orbital on the defect, the difference of the two curves is extended as a straight line. Levels have Kumagai and Oba's correction (Phys. Rev. B 89, 195205), and count from that method's own band edges. The ions beyond the cell are added, as a second vibration that a point charge displaces, to the relaxation energies, Huang–Rhys factors, light, barriers and cross-sections. Cross-sections follow Alkauskas, Yan and Van de Walle (Phys. Rev. B 90, 075202), on each method's anharmonic curves. All take HSE06's electron–phonon coupling with the bands within 26 meV of the edge, uncorrected for the cell's charge, and a point charge's Sommerfeld factor at HSE06's harmonic mean mass. That analysis is by our own code. There is no spin–orbit coupling, dispersion term, vibrational entropy or narrowing of the gap by vibrations.", "lab_check": {"result": "This kind missed most of the marks that were set before it was compared with measurements. Only its levels passed. The figures are HSE06's, mostly for Si, Ge and GaN, and no gate oxide or silicon nitride was checked.", "levels": "Passed in HSE06 and DD-r²SCAN, and missed in the other two. 55 of 57 were found, and missed by 0.13 eV on average (10% of the gap), and by up to 0.67. DD-r²SCAN's missed by 0.13, HISS's by 0.18 and r²SCAN's by 0.28. Differences within a host missed by 0.14 eV, which is 90% of their mean size, though those over 0.2 eV had the right sign in 93% of pairs. The only three in oxides (Ga₂O₃ and ZnO) were all about 0.4 eV too shallow (34 to 71% of their depth). HSE06's gaps of GaN and AlN are 8% too narrow, and the other hybrids' 5 to 16% too wide. Oxides' gaps may be further off.", "relaxation_energies": "Missed. 20 were too large by 0.17 eV on average (53% of the measured mean), as an offset and not a factor, and the other hybrids' were larger still. In GaN about 0.07 eV of that comes from how the measured ones are defined. Changes within a host were good to 28%, and those over 0.1 eV had the right sign in 96% of pairs. Ten phonon energies were 37% too low, largely as they leave out the ions beyond the cell.", "light": "Missed. All 16 energies were too low, by 0.45 eV on average (17%; DD-r²SCAN's missed by 12% and HISS's by 11%) and by up to 1.3 in ZnO, though changes over 0.2 eV within a host all had the right sign. Ten widths in GaN were within 11% on average, but their order was unreliable.", "cross_sections": "Missed badly. 30 of 44 got a value. The 16 that release under three times their relaxation energy were off by a median factor of 10, and by up to 10⁵. The other 14 were off by a median factor of about 6,000, and by up to 10¹⁰ or more, nearly all too low, as were all 7 at attractive centres.", "barriers": "Missed. The cross-sections' own had a value for only 11, which missed by 0.02 eV on average, or as much as their size. Of the 16 classical barriers on the curves, 8 were under 0.1 eV, and the rest were 0.12 to 2.3 eV. So a high barrier or a small cross-section here doesn't show that the real capture is slow."}, "known_error": "A random sample, of 69 levels of 25 defects, was repeated in HSE06 in a cell about twice as large, at one k-point. In gaps over 2 eV the levels moved by 0.3% of the gap on average, the relaxation energies by 1.5% of their mean and the barriers by 5% of theirs. In narrower gaps those were 1.3%, 7% and 27%, the last mostly in a few cases. Cross-sections typically moved under twofold, but at worst by over 10⁵ (in Ge). By the later, fuller set of those repeats, about one in nine distances between the minima, and one in seven Huang–Rhys factors, moved by 10% or more. Searching 26 crossings in all coordinates changed their barriers by about 20% of their mean, and lowered 5 by over 0.1 eV. In a small cell, VASP's HSE06 repeated 172 sums of the two relaxation energies to 0.3% of their mean in the wider gaps, and to 0.5% in the narrower. In one more it ended in another electronic state, and was 55% higher. A barrier that rests on an extended curve is rough. Searching 61 defects again, with three times the random moves, found a lower state at 7 of their 183 stable charges (4%).", "definitions": "Q is the mass-weighted distance along the straight line from the higher charge's minimum (x = 0) to the lower's (x = 1). A charge's relaxation energy is its energy at the other's structure above its own minimum. Its phonon energy is from the cell's curvature along Q about that minimum, and its Huang–Rhys factor counts the phonons in its relaxation. A barrier on the curves is the least classical energy at which the two states meet, with the carrier at its band's edge. Tunnelling or a crossing off the line can make a real activation energy far lower, and a repulsive centre's field adds to it. Marcus's is (released − λ)²/4λ, for the mean relaxation energy λ, where the two are within twofold. A capture is inverted if it releases more than the final charge's relaxation energy. Light's energies are vertical ones, between the level and that band's edge. They're given where they lie in the gap and both charges keep the carrier on the defect, and don't show that it glows. A width is at half height, for a Gaussian. It takes one vibration along the line for all those in the cell, and so is narrower than they would give wherever soft and stiff ones both take part. A cross-section is for direct capture by many phonons alone, into one final structure, and is the coefficient over √(3kT/m), with the density-of-states mass. It leaves out capture through excited or hydrogen-like states, other vibrations, Auger capture and light, so a real one can be far larger. The carrier is taken to be in its band, though many oxides trap holes by themselves. A host's atom between the sites, with an empty site beside it, has sometimes just swung aside by about 1 Å, with its bonds whole. A small v is a vacancy.", "notes_with_values_in_HSE06_unless_they_name_another_method": ["In this host HSE06 traps a hole with no defect, about 0.24 eV from its band's edge. So a defect binds one only by as much as its level is deeper than that.", "Some of these results are doubtful; see the notes after them."], "band_gap_eV": {"HSE06": 4.21, "DD-r²SCAN": 5.54, "HISS": 5.39, "r²SCAN": 3.02}, "level_above_valence_band_eV": {"HSE06": 3.27, "DD-r²SCAN": 4.08, "HISS": 3.59, "r²SCAN": 2.7}, "distance_between_the_minima_u½Å": {"HSE06": 1.38, "DD-r²SCAN": 1.43, "HISS": 1.44, "r²SCAN": 1.3}, "longest_move_of_an_atom_Å": {"HSE06": 0.13, "DD-r²SCAN": 0.13, "HISS": 0.13, "r²SCAN": 0.12}, "part_of_each_relaxation_energy_from_ions_beyond_the_cell_eV": 0.3, "states": [{"charge": 1, "net_spin_μB": 5, "structure_in_HSE06": "One Fe lies on a 6-fold site of Ga, with 6 O at 1.95 to 2.10 Å. One Ge lies on a 4-fold site of Ga, with 4 O at 1.75 to 1.77 Å. Those two atoms are 3.33 Å apart.", "relaxation_energy_eV": {"HSE06": 0.95, "DD-r²SCAN": 1.02, "HISS": 1.05, "r²SCAN": 0.81}, "phonon_energy_meV": {"HSE06": 55, "DD-r²SCAN": 57, "HISS": 57, "r²SCAN": 52}, "Huang_Rhys_factor": {"HSE06": 16.0, "DD-r²SCAN": 17.0, "HISS": 17.0, "r²SCAN": 14.0}}, {"charge": 0, "net_spin_μB": 4, "structure_in_HSE06": "One Fe lies on a 6-fold site of Ga, with 6 O at 2.00 to 2.20 Å. One Ge lies on a 4-fold site of Ga, with 4 O at 1.73 to 1.78 Å. Those two atoms are 3.32 Å apart.", "relaxation_is_a_rough_one_from_an_extended_curve_in": "r²SCAN", "relaxation_energy_eV": {"HSE06": 0.91, "DD-r²SCAN": 0.99, "HISS": 1.02, "r²SCAN": 0.67}, "phonon_energy_meV": {"HSE06": 51, "DD-r²SCAN": 52, "HISS": 53, "r²SCAN": 43}, "Huang_Rhys_factor": {"HSE06": 16.0, "DD-r²SCAN": 17.0, "HISS": 17.0, "r²SCAN": 12.0}}], "electron_capture": {"reaction": "Fe_Ga–Ge_Ga(+1) + e⁻ → Fe_Ga–Ge_Ga(0)", "centre": "attractive", "energy_released_eV": {"HSE06": 0.93, "DD-r²SCAN": 1.46, "HISS": 1.8, "r²SCAN": 0.32}, "barrier_rests_on_an_extended_curve_in": "r²SCAN", "barrier_on_the_curves_eV": {"HSE06": 0.0, "DD-r²SCAN": 0.06, "r²SCAN": 0.05}, "Marcus's_barrier_eV": {"HSE06": 0.0, "DD-r²SCAN": 0.05, "HISS": 0.14, "r²SCAN": 0.06}, "emitted_light_eV": {"DD-r²SCAN": 0.48, "HISS": 0.78}, "its_width_at_0_K_eV": {"HISS": 0.59}, "absorbed_light_that_frees_the_carrier_eV": {"HSE06": 1.89, "DD-r²SCAN": 2.48, "HISS": 2.85, "r²SCAN": 1.13}, "doubts_on_the_cross_section": "The coupling along the line is very weak, as it is where symmetry forbids it, so other vibrations, or a band just past the edge, may carry the capture. An attractive centre often captures much faster through its hydrogen-like states.", "direct_multiphonon_cross_section_at_300_K_cm²": {"HSE06": 1.6e-16, "DD-r²SCAN": 4.8e-17, "HISS": 7e-18, "r²SCAN": 2.9e-17}, "its_range_among_the_hybrids_in_decades": 1.4, "in_HSE06": {"coupling_eV_per_u½Å": 0.003, "coupling_taken_at": "Fe_Ga–Ge_Ga(0)", "Sommerfeld_factor_at_300_K": 7.7, "coefficient_at_300_K_cm³_per_s": 3.6e-09, "cross_section_cm²": {"150 K": 3.4e-16, "450 K": 9.6e-17}, "its_activation_energy_near_300_K_eV": -0.03}}, "hole_capture": {"reaction": "Fe_Ga–Ge_Ga(0) + h⁺ → Fe_Ga–Ge_Ga(+1)", "centre": "neutral", "energy_released_eV": {"HSE06": 3.27, "DD-r²SCAN": 4.08, "HISS": 3.59, "r²SCAN": 2.7}, "Marcus's_barrier_eV": {"HSE06": 1.47, "DD-r²SCAN": 2.35, "HISS": 1.58, "r²SCAN": 1.29}, "emitted_light_eV": {"HSE06": 2.32, "DD-r²SCAN": 3.06, "HISS": 2.54, "r²SCAN": 1.89}, "its_width_at_0_K_eV": {"HSE06": 0.57, "DD-r²SCAN": 0.59, "HISS": 0.6, "r²SCAN": 0.54}, "absorbed_light_that_frees_the_carrier_eV": {"HSE06": 4.19, "DD-r²SCAN": 5.07, "HISS": 4.61}, "doubts_on_the_cross_section": "In HSE06 the capture releases over three times its relaxation energy, where one vibration gives far too little, and other routes usually take over.", "direct_multiphonon_cross_section_at_300_K_cm²": {"HSE06": "under 1e-24", "DD-r²SCAN": "under 1e-24", "HISS": "under 1e-24", "r²SCAN": 4.6e-24}, "in_HSE06": {"coupling_eV_per_u½Å": 0.0081, "coupling_taken_at": "Fe_Ga–Ge_Ga(+1)", "Sommerfeld_factor_at_300_K": 1.0}}, "agreement_between_methods": {"the_level_lies": {"in the gap's upper half": "HSE06, DD-r²SCAN, HISS and r²SCAN"}, "the_lower_barrier_on_the_curves_is": {"the electron's": "HSE06, DD-r²SCAN, HISS and r²SCAN"}, "the_electron's_capture_is": {"inverted": "HSE06, DD-r²SCAN and HISS", "not inverted": "r²SCAN"}, "the_hole's_capture_is": {"inverted": "HSE06, DD-r²SCAN, HISS and r²SCAN"}, "range_of_λ_among_the_hybrids_as_percent_of_its_mean": 10}, "atoms_in_HSE06": {"orbital_that_takes_the_carrier": "By Löwdin's projections at x = 0.5 and one k-point, which can make like atoms differ, it has 94% on Fe1 (mostly d), and 0% on the half of the atoms that is furthest from the defect.", "bonds_and_near_distances_that_change_most_Å_from_+1_to_0": ["O8–Fe1 2.069 → 2.188", "O5–Fe1 1.947 → 2.065", "O9–Fe1 2.099 → 2.198", "O1–Fe1 2.045 → 2.135", "Ga1–O8 2.083 → 2.020", "Ga1–O5 1.957 → 1.896"], "columns": "atom | place at x = 0, in Å from the defect's middle | move to x = 1, in Å | moments at x = 0 and 1, in μB | Bader charges likewise", "nearest_atoms": ["Fe1 | 0.05 0.78 1.47 | 0.00 -0.01 -0.01 | 4.25 3.63 | 1.99 1.48", "Ge1 | -0.05 -0.78 -1.47 | 0.01 -0.01 0.01 | 0.01 0.01 | 2.52 2.51", "O1 | 0.41 -0.79 0.22 | 0.05 -0.10 -0.03 | 0.09 0.04 | -1.32 -1.33", "O2 | -0.99 -2.24 -1.75 | -0.01 -0.01 -0.02 | 0.00 0.00 | -1.32 -1.33", "O3 | -0.99 0.69 -1.74 | 0.01 0.00 0.01 | 0.00 0.00 | -1.33 -1.33", "O4 | 1.24 -0.78 -2.69 | 0.00 0.00 -0.01 | 0.00 0.00 | -1.33 -1.34", "O5 | 0.41 2.29 0.29 | 0.08 0.10 -0.03 | 0.14 0.05 | -1.31 -1.34", "O6 | -1.87 0.74 1.11 | -0.05 0.00 -0.02 | 0.12 0.07 | -1.32 -1.35", "O7 | 1.97 0.74 2.15 | 0.04 0.00 0.05 | 0.09 0.05 | -1.34 -1.36", "O8 | -0.10 2.29 2.88 | 0.02 0.11 0.03 | 0.09 0.04 | -1.34 -1.35", "O9 | -0.10 -0.80 2.85 | 0.01 -0.10 0.04 | 0.08 0.04 | -1.34 -1.35", "Ga1 | 0.06 3.81 1.47 | 0.01 -0.02 -0.01 | 0.01 0.00 | 2.05 2.05"]}, "curves_in_HSE06": {"columns": "x | Q in u½Å | the cell's energy in eV above its own minimum, of Fe_Ga–Ge_Ga(+1) | of Fe_Ga–Ge_Ga(0). Brackets mark a point that the curve leaves out, as one charge's electrons are changing their state there or before it, and a dash one that wasn't obtained.", "points": ["-1.81 | -2.51 | 2.613 | –", "-1.35 | -1.87 | 1.412 | –", "-0.91 | -1.25 | 0.612 | (1.903)", "-0.45 | -0.63 | 0.148 | 1.321", "0.00 | 0.00 | 0.000 | 0.618", "0.25 | 0.35 | 0.043 | 0.344", "0.50 | 0.69 | 0.169 | 0.151", "1.00 | 1.38 | 0.654 | 0.000", "1.48 | 2.05 | 1.390 | 0.135", "2.02 | 2.79 | 2.493 | 0.590", "2.59 | 3.58 | 3.932 | 1.388", "3.20 | 4.43 | 5.760 | 2.586"]}, "host_crystal": {"primitive_cell_Å": ["0.0000 3.0398 0.0000", "-1.3888 0.0000 5.6410", "6.1283 -1.5199 0.0022"], "supercell_matrix": [[-2, -2, -1], [-4, 1, 0], [1, -1, -2]], "nearest_image_Å": 12.6, "means_over_directions_in_r²SCAN": {"optical_permittivity": 3.78, "static_permittivity": 11.0, "mean_longitudinal_optical_phonon_meV": 80}, "masses_of_one_band_and_valley_in_HSE06": {"electron": {"density_of_states": 0.27, "harmonic_mean": 0.27}, "hole": {"density_of_states": 3.7, "harmonic_mean": 3.6}}}, "notes_on_the_results": {"notes_with_values_in_HSE06_unless_they_name_another_method": ["This Fe_Ga–Ge_Ga(+1) lies 0.02 eV above the lowest that was found at that charge. The level between the two charges' lowest states is at 3.30 eV from the valence band's edge.", "When the lowest Fe_Ga–Ge_Ga(+1) was given an electron, it relaxed to a state 0.10 eV above the lowest Fe_Ga–Ge_Ga(0)."]}, "run_times": ["HSE06 relaxation and search for lower electronic states in our DFT code, 4 runs (170 atoms): 33 to 64 s each on one H100.", "HSE06 in our DFT code: both charges' relaxations, the points of both curves, and the searches for lower electronic states (170 atoms): 325 s on one H100.", "HSE06 relaxation of the perfect supercell, and band edges in the primitive cell, in our DFT code (170 atoms): 19 s on one H200.", "HSE06 electron–phonon couplings with the band edges in our DFT code (170 atoms): 230 s on one H100.", "DD-r²SCAN in our DFT code: both charges' relaxations, the points of both curves, and the searches for lower electronic states (170 atoms): 405 s on one H100.", "DD-r²SCAN relaxation of the perfect supercell, and band edges in the primitive cell, in our DFT code (170 atoms): 17 s on one H200.", "HISS in our DFT code: both charges' relaxations, the points of both curves, and the searches for lower electronic states (170 atoms): 415 s on one H100.", "HISS relaxation of the perfect supercell, and band edges in the primitive cell, in our DFT code (170 atoms): 51 s on one H200.", "r²SCAN in our DFT code: both charges' relaxations, the points of both curves, and the searches for lower electronic states (170 atoms): 1,776 s on 32 vCPUs (Intel Xeon 6975P-C).", "r²SCAN relaxation of the perfect supercell, and band edges in the primitive cell, in our DFT code (170 atoms): 20 s on 32 vCPUs (AMD EPYC)."]}